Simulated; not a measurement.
{"property": "core-level binding energies and their shifts (XPS)", "surface": "GaN(0001), with OH on three in four of the top Ga atoms and H₂O on the rest", "species": "What this step leaves on the surface.", "step": "First ligand exchange, on GaN(0001), with OH on three in four of the top Ga atoms and H₂O on the rest: SiMe₃(NMe₂) binds at O–H and loses NMe₂ as HNMe₂", "equation": "O–H* + SiMe₃(NMe₂) → O–SiMe₃* + HNMe₂", "notation": "A star marks what is bound to the surface. Me is methyl and NMe₂ is dimethylamido.", "molecules": ["SiMe₃(NMe₂), (dimethylamino)trimethylsilane (DMATMS)", "HNMe₂, dimethylamine"], "structure_from": "r²SCAN+rVV10 in our DFT code relaxed it, after a search with a learned potential. In that functional the step's energy is -0.62 eV, where a negative one is downhill. That doesn't show that the step occurs, and the product may have lower forms.", "series": ["Core levels after a step on several surfaces: SiMe₃(NMe₂) binds at X–H and loses NMe₂ as HNMe₂, changing the surface"], "slab": "The slab was cut from the bulk crystal, with 4 bilayers, and H on three in four of the back's N atoms, which fills its bands. The lowest 2 bilayers and those H are held. The top's arrangement is the lowest in DFT of several that annealing with the learned potential PET-MAD-S proposed. Here its cell has 48 N, 48 Ga, 12 O, 32 H, Si and 3 C in all, on 1.05 nm², which makes 0.95 of the added species per nm². The slab is undoped, so the field of the crystal's spontaneous polarisation isn't screened by carriers. The clean face is metastable, as a rearranged form of a slab of 132 atoms lies about 0.3 eV lower in r²SCAN+rVV10.", "definition": "A binding energy is the energy that takes one electron out of that atom's core shell, with the other electrons relaxed and the nuclei held, as in the main line of an X-ray photoelectron spectrum (XPS). It counts from the clean face's vacuum level, with the substrate's own lines held where they are on the clean face, as spectra are aligned in practice. A measured spectrum counts from the sample's Fermi level, and so lies several eV lower, so it's the distances between the lines here, the substrate's included, that compare with one. A shift is this line less the other, so that a positive one is a higher binding energy. Its initial-state part is the change in the depth of the shell's Kohn–Sham level without a hole, and its final-state part is the rest, which is negative where the hole is better screened. Satellites, multiplets and vibrations are left out.", "method": "Plane-wave PAW DFT in VASP 6.6.1, in r²SCAN, HSE06 and PBEsol, all on that one structure, with a cutoff of 450 eV, real-space projectors, Gaussian smearing of 0.05 eV, a shifted 2×2 mesh, and the Coulomb kernel cut off across the vacuum. The PAW files are N_GW, Ga_d, O, H, Si_GW and C. Each energy is the difference of two self-consistent total energies, with and without the hole (ΔSCF). The hole is spherical and has no spin, and the rest of the core is frozen. The runs have no spin. The electron leaves the slab. Our own classical correction turns the thin slab, with a hole in every cell, into a thick solid with one hole. It treats the hole as a charge in a layered dielectric (after Komsa and Pasquarello, Phys. Rev. Lett. 110, 095505, 2013), whose permittivity is the slab's own answer to a field in r²SCAN. With a hole the bands' fillings are held, with few or no empty bands, so VASP's warnings of too few bands and of their order are expected. The energy is minimised until a step gains under 3 meV, or for at most 16 steps (twice, if those still gain over 30), in PBEsol from the ground state's orbitals, and then in each other functional from the last one's. That aims at the state which grows out of the ground state, though where the hole pulls an empty level down, electrons can drift into it. HSE06 took one point of that mesh, plus r²SCAN's change from there to the whole mesh. Charges are Bader's, from critic2, and count the hole's own. They're only a rough guide to a shift, since a hole makes its atom's basin swell, and the border between two atoms of one element moves easily. So a species' gain of Bader electrons overstates what the hole draws from the slab, most of all where its atom is bonded to the surface. A bond here is a distance within about 0.4 Å of the sum of two covalent radii. For H that is 0.3 Å, so a line's fragment may be named without an H that bridges to the surface.", "scale": "The calculation gives only differences, so each functional is made to match one measured line of each element, which no shift depends on: Si 2p3/2 at 107.1 eV in SiH4 gas (our estimate from the 107.3 eV that Ozaki et al., 2016 give for Si 2p, which we take for the doublet's centre); C 1s at 290.84 eV in CH4 gas (as given by Wang and Chong, 2025); O 1s at 539.9 eV in H2O gas (as given by Ozaki et al., 2016); Ga 2p3/2 at 1116.4 eV from the Fermi level in gallium (as given by the X-Ray Data Booklet), with HSE06 made to match r²SCAN on GaMe3 gas instead; N 1s at 405.52 eV in NH3 gas (as given by Jana and Herbert, 2023). ", "known_errors": "Our lab check was on OH, water and small molecules on oxides, half of them on TiO₂. r²SCAN missed 14 measured shifts between two lines of one element in one sample by 0.30 eV on average, or 11% of their mean size (HSE06 by 0.31 eV and PBEsol by 0.29 eV), and by 1.1 at most, and had the right sign in 14 of the 14 of 0.2 eV or more. It missed 4 distances between lines of unlike elements by 0.34 eV on average, or 0.16% (HSE06 by 0.26 eV and PBEsol by 0.53 eV), and by 0.5 at most. That met our own marks. It had no case like this one, with such a species on this sort of substrate, so these values' errors may be larger. The scale of Ga is set in a metallic crystal, and carries over to other materials less well. On such scales r²SCAN's binding energies of gases were off from measurements by -0.1 to +0.1 eV for Sn, -1.2 to -0.3 eV for Ti, -1.1 to -0.3 eV for Cr, +0.3 to +0.4 eV for Fe and +0.2 to +0.9 eV for Co (at most 0.3%), and no other element was tested. A distance between such a line and another element's has that error too, and shifts between like compounds should be surer. On the molecules by which we chose the PAW files, r²SCAN's shifts differed on average from those of all-electron PySCF, whose whole core relaxes, by 0.18 eV for Si (7%; 6 molecules; 0.11 eV in the final-state part alone), 0.05 eV for C (1%; 10 molecules; 0.03 eV in the final-state part alone), 0.03 eV for O (2%; 8 molecules; 0.05 eV in the final-state part alone), 0.04 eV for Ga (2%; 4 molecules; 0.29 eV in the final-state part alone) and 0.04 eV for N (1%; 8 molecules; 0.02 eV in the final-state part alone). In tests on a few insulators and semiconductors, a line moved by 0.03 eV on average and 0.16 at most with the holes twice as far apart, at the same coverage (21 holes, in PBEsol); by 0.03 eV on average and 0.10 at most with a thicker slab (9 holes, in PBEsol); by 0.01 eV on average and 0.08 at most with a finer k-mesh (15 holes, in PBEsol); by 0.03 eV on average and 0.13 at most with a cutoff of 600 eV and exact projectors (9 holes, in r²SCAN). Between our thin slabs of one compound, the distance of the substrate's own lines from each other varies by up to about 0.4 eV (0.7 in SrTiO₃). No shift of a surface species from a free molecule was checked against measurements, and such a one also has the error of the face's vacuum level. The lines are for this coverage, and include the field of the species in the other cells. In three PBEsol tests outside metals, a quarter of the coverage moved a line by 0.14 to 0.37 eV, or 14 to 27% of the species' change to the vacuum level. A line also depends on its structure: bonds 0.02 Å shorter moved one molecule's Hf 4f by 0.22 eV.", "substrate": {"about": "Its own lines are of a hole on one atom near the clean slab's middle, which is only 6 Å under its outermost atoms, moved by their initial-state shifts to the mean of that element's atoms there.", "doubt": "This polar slab has a field of its own, which tilted the inner levels by about 0.12 eV a bilayer in a PBEsol test of one ending. That lowers the top's lines against the substrate's own by roughly 0.2 eV, which isn't taken out, and can be most of a shift.", "binding_energy_eV": {"Ga 2p3/2": {"r²SCAN": 1122.23, "HSE06": 1122.35, "PBEsol": 1122.02}, "N 1s": {"r²SCAN": 402.21, "HSE06": 402.36, "PBEsol": 402.37}}, "standard_deviation_of_those_atoms'_levels_in_r²SCAN_eV": {"Ga": 0.08, "N": 0.02}, "electronic_permittivity_in_the_slab's_middle_in_r²SCAN": 5.4, "change_of_the_vacuum_level_from_the_clean_face's_in_r²SCAN_eV": -0.08}, "lines": [{"line": "Si 2p3/2", "atom": "Si1", "which_is": "Si in C3H9Si, bonded to 3 C, and to O of the surface", "atoms_like_it_with_itself": 1, "bond_lengths_ang": {"C": [1.86, 1.88, 1.88], "surface O": [1.64]}, "height_over_the_clean_face's_outermost_heavy_atom_ang": 1.7, "binding_energy_eV": {"r²SCAN": 105.29, "HSE06": 105.33, "PBEsol": 105.23}, "shifts": [{"from": "free SiMe3(NMe2)'s Si bonded to N and 3 C", "eV": {"r²SCAN": -0.57, "HSE06": -0.55, "PBEsol": -0.63}, "initial-state_part_in_r²SCAN_eV": 0.4, "final-state_part_in_r²SCAN_eV": -0.97}], "in_r²SCAN": {"bader_charge_without_and_with_the_hole_e": [2.92, 2.27], "species'_gain_of_bader_electrons_with_the_hole": 0.24, "correction_for_the_hole's_images_already_included_eV": 3.66}}, {"line": "C 1s", "atom": "C2", "which_is": "C in C3H9Si, bonded to 3 H and Si", "atoms_like_it_with_itself": 3, "bond_lengths_ang": {"H": [1.09, 1.09, 1.1], "Si": [1.88]}, "height_over_the_clean_face's_outermost_heavy_atom_ang": 2.5, "binding_energy_eV": {"r²SCAN": 288.77, "HSE06": 288.81, "PBEsol": 288.8}, "shifts": [{"from": "free SiMe3(NMe2)'s C bonded to 3 H and Si", "eV": {"r²SCAN": -0.9, "HSE06": -0.88, "PBEsol": -0.94}, "initial-state_part_in_r²SCAN_eV": 0.13, "final-state_part_in_r²SCAN_eV": -1.03}], "in_r²SCAN": {"bader_charge_without_and_with_the_hole_e": [-0.74, -1.4], "species'_gain_of_bader_electrons_with_the_hole": 0.09, "range_of_the_like_atoms'_initial-state_shifts_from_this_one_eV": [-0.29, 0.05], "correction_for_the_hole's_images_already_included_eV": 3.75}}, {"line": "O 1s", "atom": "O3", "which_is": "surface O bonded to Ga, and to Si of the species", "atoms_like_it_with_itself": 1, "bond_lengths_ang": {"Ga": [1.81], "species Si": [1.64]}, "height_over_the_clean_face's_outermost_heavy_atom_ang": 0.1, "binding_energy_eV": {"r²SCAN": 535.31, "HSE06": 535.26, "PBEsol": 535.33}, "in_r²SCAN": {"bader_charge_without_and_with_the_hole_e": [-1.51, -0.87], "correction_for_the_hole's_images_already_included_eV": 3.38}}], "agreement_of_the_functionals": {"shifts_whose_sign_they_agree_on": 2, "shifts_whose_sign_they_disagree_on": 0, "their_mean_span": "0.07 eV, or 9% of the shifts' mean size"}, "clean_face's_top_atoms'_binding_energies_in_r²SCAN_eV": ["O bonded to 2 H and Ga, 0.0 Å deep: 538.25", "O bonded to H and Ga, 0.0 Å deep: 536.27"], "structure": {"about": "In Å, with z along the outward normal. The atoms with lines are numbered, and the rest of the species and the slab's nearest atoms follow.", "cell_ang": [[11.006, 0.0, 0.0], [-5.503, 9.531, 0.0], [0.0, 0.0, 25.0]], "atoms": ["Si1 0.00 0.00 0.00", "C2 0.17 1.68 0.82", "O3 0.12 0.13 -1.63", "C 1.39 -1.02 0.76", "H 1.43 -2.04 0.38", "H 2.39 -0.57 0.68", "H 1.17 -1.09 1.83", "H 0.25 1.52 1.90", "H -0.68 2.35 0.66", "H 1.08 2.21 0.52", "C -1.57 -0.78 0.62", "H -1.63 -1.83 0.34", "H -2.46 -0.29 0.24", "H -1.58 -0.72 1.71", "Ga -0.03 0.06 -3.44", "H 2.26 -1.20 -1.25", "H 0.23 2.68 -1.29", "H 7.76 -2.39 -1.37", "O 7.70 -1.51 -1.75", "H -1.92 2.56 -1.52", "O -0.39 3.27 -1.75", "H 8.28 -8.36 -1.21", "O -5.12 6.25 -1.71", "O 3.06 -1.25 -1.79", "H -3.57 5.61 -1.51", "H -5.81 5.78 -1.23", "O 8.33 -7.53 -1.70", "H 6.36 -0.82 -1.55", "O -2.73 1.99 -1.70", "N 1.78 0.09 -4.17", "H 8.21 -5.32 -1.26", "N -0.95 1.62 -4.17", "N -0.97 -1.53 -4.10", "H 4.69 -0.75 -1.47", "H -3.60 2.46 -1.48", "O -2.72 5.12 -1.74", "H -1.87 5.66 -1.55", "O 8.17 -4.46 -1.70"]}, "run_times": ["the ground state of a slab in VASP, in PBEsol and then r²SCAN, with its answer to a field (144 atoms): 1,245 s on 16 vCPUs (Intel Xeon).", "the ground state of a slab in VASP, in PBEsol and then r²SCAN and then HSE06 (144 atoms): 3,997 s on 16 vCPUs (AMD EPYC).", "a core hole of a slab in VASP, in PBEsol and then r²SCAN, 3 runs (144 atoms): 657 to 1,206 s each on 16 vCPUs (AMD EPYC, Intel Xeon).", "a core hole of a slab in VASP, in PBEsol and then r²SCAN and then HSE06, 3 runs (144 atoms): 1,575 to 3,453 s each on 16 vCPUs (AMD EPYC, Intel Xeon)."]}